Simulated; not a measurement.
{"material": "amorphous B₄₅C₃₇H₁₈ at 2.397 g/cm³", "family": "covalent amorphous films", "design": {"base": "B", "second": "H", "second_percent": 18, "third": "C", "third_percent": 37, "fourth": null, "fourth_percent": 0, "packing": 93}, "nominal_atomic_percent": {"B": 45.0, "C": 37.0, "H": 18.0}, "method": "One cell of this glass, which learned potentials quenched from the melt and DFT then relaxed. One cell's values scatter about the glass's. Springs hindered gas molecules from forming while it was hot, and where there is Si they also hinder any O from bonding to C or H. The density is an input. So fast a quench leaves far more dangling bonds than a real film has, and the composition may really crystallise or unmix. VASP then calculated the cells in r²SCAN+rVV10 at one k-point, without spin. A cell counts as relaxed if no force is over 0.15 eV/Å. A learned potential proposes how the ions follow a strain or a field, and directions in which it slides are pinned. That can leave one cell's modulus a fifth too high. The moduli are Voigt's averages, an upper bound. Neighbours are counted within 0.4 Å of the sum of their covalent radii but not across four-membered rings, and their means are over the atoms other than hydrogen. The mean bond length averages each kind of bond's median, and leaves out bonds to hydrogen. The formation energy is from the elements' crystals and molecules, whose runs had their own cutoff and k-meshes, with no correction. The electrons' responses are plain r²SCAN's. The spectrum is of independent electrons on a finer mesh, with the empty bands raised by HSE06's shift. The index is at 633 nm, from ε∞ in a finite field, with that spectrum's dispersion. A defect's absorption can pull a cell's index below √ε∞.", "check_against_measurements": {"summary": "Against measurements on deposited films, at their measured densities, this method's mean error, and its root-mean-square error in a change, were: Young's modulus 15% high and 31% (9 cases, and 4 with no value); index 31% high and 76% (10 cases, and 7 with no value); dielectric constant κ 4% low and 23% (13 cases, and 1 with no value). Over amorphous materials of all sorts, they were 1% high and 2% for 50 bond lengths, and 1% high and 13% for 53 coordination numbers. The index did no better than predicting no change. No formation energy or thermal conductivity was compared.", "properties": {"Young's modulus": {"bar": "missed, with an error in a change of 31%, against a bar of 22% and 143% for predicting no change", "least_change_taken_as_resolved": "37%"}, "dielectric constant κ": {"bar": "missed, with an error in a change of 23%, against a bar of 15% and 40% for predicting no change", "least_change_taken_as_resolved": "27%"}, "mean bond length": {"bar": "missed, with an error in a change of 2.7% among films, against a bar of 2% and 22% for predicting no change", "least_change_taken_as_resolved": "4%"}, "mean coordination number": {"bar": "missed, with an error in a change of 13% (15% among films), against a bar of 10% and 69% for predicting no change", "least_change_taken_as_resolved": "17%"}}, "failed": {"refractive index": "an error in a change of 76%, against a bar of 3.5% and 18% for predicting no change"}}, "atoms_in_the_cell": {"B": 50, "C": 42, "H": 20}, "density_g_per_cm3": 2.397, "youngs_modulus_gpa": 340.992, "mean_coordination": 4.457, "mean_bond_length_angstrom": 1.66, "formation_energy_ev_per_atom": 0.318, "pressure_gpa": 6.413, "bulk_modulus_gpa": 207.833, "shear_modulus_gpa": 139.004, "failures": [], "structure_from_the_learned_potential": {"cubic_cell_side_angstrom": 9.036, "positions_angstrom": {"B": [[8.387, 7.747, 7.295], [4.224, 8.119, 8.971], [0.886, 1.561, 4.592], [1.601, 2.464, 3.16], [6.343, 6.048, 4.573], [5.894, 3.026, 4.448], [3.534, 3.78, 6.355], [8.864, 5.58, 1.471], [7.499, 3.322, 7.523], [0.606, 6.27, 0.056], [4.273, 5.803, 2.145], [4.862, 0.238, 7.747], [5.887, 8.657, 0.065], [3.822, 1.365, 2.41], [1.946, 2.982, 4.71], [4.056, 2.594, 0.725], [3.276, 7.417, 2.467], [1.968, 4.139, 3.324], [0.636, 0.809, 6.295], [3.664, 4.573, 3.318], [5.168, 2.231, 3.023], [6.201, 1.274, 8.544], [7.188, 6.039, 8.327], [8.096, 6.96, 2.871], [7.789, 5.985, 5.437], [8.63, 2.265, 5.648], [0.171, 1.786, 2.742], [3.777, 6.247, 3.703], [7.67, 8.522, 4.836], [4.216, 5.354, 0.388], [2.537, 5.291, 4.521], [7.284, 0.3, 2.41], [1.762, 8.053, 7.809], [8.5, 4.889, 7.403], [8.76, 4.63, 4.763], [7.104, 4.359, 4.942], [5.847, 3.775, 8.448], [4.557, 1.917, 8.117], [7.722, 3.408, 3.654], [5.046, 7.194, 5.953], [4.852, 8.313, 1.578], [0.661, 6.22, 2.832], [3.141, 1.005, 7.13], [4.927, 0.725, 5.295], [2.13, 6.947, 3.98], [3.358, 3.163, 8.119], [5.882, 5.825, 1.439], [7.432, 4.352, 8.833], [2.645, 4.774, 1.612], [2.193, 0.373, 5.187]], "C": [[0.993, 5.225, 3.963], [3.383, 3.95, 0.482], [6.378, 8.328, 1.649], [5.631, 2.527, 0.44], [7.778, 6.327, 6.926], [5.315, 8.672, 6.334], [4.403, 3.364, 4.069], [8.465, 0.938, 1.598], [7.574, 7.036, 4.369], [8.89, 7.882, 8.806], [3.426, 2.744, 5.146], [4.812, 3.351, 7.29], [6.039, 5.225, 0.014], [8.056, 6.769, 0.42], [2.694, 5.025, 6.058], [1.586, 7.173, 6.489], [1.113, 1.102, 8.869], [8.217, 3.755, 6.131], [8.337, 8.87, 6.227], [0.437, 7.848, 2.894], [5.92, 1.445, 4.327], [3.484, 1.268, 5.56], [8.07, 1.193, 6.632], [5.035, 6.764, 4.456], [7.365, 1.788, 7.658], [0.952, 5.252, 7.916], [2.165, 7.375, 1.314], [1.824, 5.755, 6.829], [0.33, 0.051, 0.672], [7.234, 0.761, 3.957], [2.274, 7.821, 5.294], [8.309, 1.862, 4.087], [7.246, 3.544, 2.175], [3.911, 8.883, 2.674], [6.13, 2.767, 1.87], [2.718, 7.569, 8.98], [7.106, 6.979, 1.633], [1.478, 5.947, 1.436], [3.743, 6.599, 8.607], [1.2, 8.441, 1.75], [8.194, 4.14, 1.175], [1.676, 0.589, 7.543]], "H": [[1.356, 3.592, 5.548], [0.461, 1.954, 8.675], [6.408, 8.571, 6.386], [0.54, 7.165, 6.171], [3.349, 7.706, 5.485], [5.161, 6.312, 6.725], [5.365, 7.61, 3.872], [5.312, 2.872, 6.435], [1.794, 0.213, 2.156], [0.013, 3.461, 1.087], [3.45, 1.515, 1.126], [0.467, 8.417, 3.815], [1.393, 4.371, 8.365], [4.42, 8.903, 3.638], [6.303, 7.709, 8.496], [3.834, 6.438, 7.551], [1.899, 1.488, 0.47], [7.976, 1.642, 0.929], [2.411, 3.003, 7.382], [2.643, 1.857, 2.809]]}}, "structure_relaxed_by_dft": {"cubic_cell_side_angstrom": 9.036, "positions_angstrom": {"B": [[8.407, 7.801, 7.302], [4.125, 8.338, 8.936], [0.912, 1.64, 4.693], [1.628, 2.434, 3.265], [6.343, 6.009, 4.506], [5.9, 3.035, 4.409], [3.792, 3.92, 6.249], [8.817, 5.566, 1.45], [7.459, 3.323, 7.492], [0.596, 6.281, 0.053], [4.207, 5.773, 2.044], [4.951, 0.238, 7.734], [5.795, 8.614, 0.084], [3.772, 1.329, 2.348], [2.017, 3.082, 4.784], [4.113, 2.555, 1.002], [3.352, 7.385, 2.362], [1.91, 4.134, 3.298], [0.667, 0.843, 6.243], [3.634, 4.615, 3.336], [5.096, 2.295, 2.983], [6.224, 1.247, 8.53], [7.179, 6.043, 8.336], [7.935, 6.689, 2.858], [7.692, 6.091, 5.521], [8.591, 2.279, 5.6], [0.222, 1.723, 2.793], [3.729, 6.314, 3.655], [7.7, 8.544, 4.782], [3.706, 5.171, 0.38], [2.435, 5.345, 4.525], [7.261, 0.293, 2.39], [1.74, 8.097, 7.808], [8.527, 4.941, 7.334], [8.747, 4.559, 4.742], [7.046, 4.347, 4.898], [5.831, 3.797, 8.441], [4.574, 1.926, 8.084], [7.63, 3.416, 3.608], [5.03, 7.241, 5.861], [4.857, 8.317, 1.531], [0.55, 6.218, 2.849], [3.1, 1.254, 7.269], [4.953, 0.79, 5.323], [2.27, 7.365, 3.945], [3.29, 3.031, 8.079], [5.815, 5.792, 1.371], [7.462, 4.351, 8.807], [2.541, 4.714, 1.658], [2.309, 0.455, 5.39]], "C": [[0.903, 5.203, 3.984], [3.264, 3.714, 0.523], [6.38, 8.343, 1.596], [5.623, 2.483, 0.404], [7.754, 6.402, 6.959], [5.355, 8.697, 6.296], [4.418, 3.438, 4.087], [8.52, 0.845, 1.675], [7.622, 7.02, 4.35], [8.905, 7.869, 8.829], [3.475, 2.812, 5.143], [4.824, 3.412, 7.276], [6.077, 5.199, 9.032], [8.034, 6.747, 0.42], [2.829, 5.076, 6.027], [1.674, 7.18, 6.539], [1.038, 1.102, 8.895], [8.175, 3.804, 6.069], [8.359, 8.896, 6.194], [0.951, 7.811, 3.086], [5.894, 1.451, 4.295], [3.55, 1.387, 5.641], [7.997, 1.22, 6.561], [5.059, 6.76, 4.364], [7.368, 1.791, 7.646], [0.938, 5.248, 7.912], [2.225, 7.338, 1.259], [2.193, 5.843, 7.111], [0.353, 0.0, 0.725], [7.199, 0.767, 3.895], [2.444, 7.926, 5.433], [8.292, 1.871, 4.033], [7.227, 3.525, 2.119], [3.969, 8.873, 2.653], [6.099, 2.79, 1.836], [2.791, 7.542, 8.889], [7.07, 6.982, 1.628], [1.436, 5.945, 1.444], [3.275, 6.187, 8.289], [1.344, 8.434, 1.736], [8.222, 4.088, 1.148], [1.659, 0.625, 7.561]], "H": [[1.423, 3.593, 5.671], [0.296, 1.872, 8.685], [6.44, 8.546, 6.319], [0.706, 6.949, 6.105], [3.5, 7.79, 5.722], [5.037, 6.345, 6.63], [5.43, 7.611, 3.79], [5.293, 2.661, 6.605], [1.959, 0.251, 1.985], [0.055, 3.416, 1.069], [3.356, 1.426, 1.137], [0.352, 8.462, 3.725], [1.309, 4.352, 8.411], [4.523, 8.853, 3.584], [5.98, 7.555, 8.557], [4.197, 6.362, 7.746], [1.776, 1.603, 0.482], [8.005, 1.588, 1.048], [2.342, 3.027, 7.339], [2.694, 1.836, 2.94]]}}, "run_times": ["melt and quenches on learned NEPs in LAMMPS, and an anneal on PET-MAD-S 1.6, 6 runs (111 to 112 atoms): 4,381 to 4,760 s each on 4 vCPUs (Intel Xeon).", "r²SCAN+rVV10 relaxation in VASP, 6 runs (111 to 112 atoms): 315 to 632 s each on 16 vCPUs (AMD EPYC, Intel Xeon).", "r²SCAN response to a field in VASP, 4 runs (111 atoms): 492 to 1,053 s each on 16 vCPUs (AMD EPYC, Intel Xeon).", "r²SCAN+rVV10 force constants in VASP, 4 runs (111 atoms): 331 to 637 s each on 16 vCPUs (AMD EPYC, Intel Xeon).", "r²SCAN+rVV10 elastic constants in VASP, 6 runs (111 to 112 atoms): 512 to 1,075 s each on 16 vCPUs (AMD EPYC, Intel Xeon).", "HSE06 levels in VASP, 4 runs (111 atoms): 40 to 73 s each on 16 vCPUs (AMD EPYC, Intel Xeon).", "r²SCAN optical spectrum in VASP, 4 runs (111 atoms): 165 to 195 s each on 16 vCPUs (AMD EPYC, Intel Xeon)."]}